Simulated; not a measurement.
{"fragment": "CH3OH", "formula": "CH4O", "covered_by": "dmbd*, 2 in the cell, or 1.2 a nm²", "abbreviations": {"dmbd": "2,3-dimethylbutadiene, C6H10"}, "face": "Ru(10-15)", "about": "Part of a network of reactions for the thermal atomic layer deposition of Ru on itself. The slab was cut from the crystal at rev-vdW-DF2's lattice (a = 2.711, c = 4.276 Å), and is 7.2 Å thick, with its lowest 50% of atoms held. It has narrow (0001) terraces, between steps of both close-packed sorts. In rev-vdW-DF2's tests of this slab with Cl, CO and an adatom, a finer k-mesh than the energies' moved an energy of adsorption by up to 0.01 eV (0.6%), a wider cell (where the site was the same) by 0.01 eV (0.6%), and more held layers by 0.13 eV (7.0%), where the percentages are of those energies' mean size.", "method": "Plane-wave PAW DFT in our DFT code. rev-vdW-DF2 made the structures and vibrations, from starts that learned potentials proposed, and r²SCAN+rVV10, optB88-vdW and RPBE are single points on those structures. optB88-vdW is close kin to rev-vdW-DF2, so their agreement shows little. RPBE has no dispersion, so it binds large fragments too weakly, to the slab and to each other. A star marks what is adsorbed. Energies are electronic, with no zero-point energy unless they say so. PET-MAD ran with D3 dispersion. The slab is Ru100, with its lowest 50 atoms held, in a cell of 1.69 nm² by 25 Å, with a dipole correction. Its k-mesh is 2×2 shifted for structures and 2×2 shifted for energies, which are extrapolated from a Gaussian smearing of 0.2 eV. Each energy had a search for lower electronic states. rev-vdW-DF2's also tested for a magnet, and the other methods have spin only where it found one. In a bond or a structure the slab's atoms are marked (s) and the layer's (l), and z is from the slab's highest atom under the layer alone. Atoms count as bonded within 1.22 times the sum of their covalent radii plus 0.1 Å, and hollows of different stacking aren't told apart. Wavenumbers are with the slab held still, so by the reduced mass the stretch of a bond to one of its atoms is too low, by up to about half where that atom is much the lighter. The layer is held still too, so the stretch of a heavy atom's bond to one of its light atoms can be several times too low. The layer's copies are spectators, and whatever the equation names is added to them. Every structure has that same count, which stay whole on the slab but are arranged anew, and its energy is taken against the layer alone, as its own search arranged it, which needn't be the lowest way. What is added can squeeze the spectators into the rest of a small cell, which can cost more than on a wide face at this coverage. Only a metal atom that is added, bare or in a complex, may bond to spectators, and not if one of its ligands is their like. Any other bond to one counts as another species, and so as another step. Whether such a layer would form, or last at a process's temperature, isn't tested here.", "the_layer_alone_in_rev-vdW-DF2": {"copies_by_their_bonds": {"C to 1 Ru (×3); C to 2 Ru": 1, "C to 1 Ru (×2); C to 2 Ru (×2)": 1}}, "known_errors": ["Against 9 binding energies of H, O and small molecules on Ru, Rh and Ir, derived from measurements, the mean absolute error was 0.33 eV (29% of the mean size) in rev-vdW-DF2, 0.49 (43%) in r²SCAN+rVV10, 0.33 (29%) in optB88-vdW and 0.29 (25%) in RPBE. In rev-vdW-DF2, all of them were too strong. RPBE's error is mostly that of NH₃ and two alkanes, which it binds too weakly or not at all. In rev-vdW-DF2, 7 differences between them of over 0.2 eV (0.61 on average) were 25% off, and 100% had the right sign. So rev-vdW-DF2 missed our pass mark (0.2 eV and 25%, with differences under 50% off and 85% right in sign). Trends between faces are barely tested. No measured case had a halogen, a precursor or a large ligand, or was on Mo or a compound.", "That check is of clean faces. Among spectators only two values were checked, water's binding among O on Ru and CO's barrier to burning among O on Rh (with 0.44 of a layer, against the measured 0.5), and the mean absolute error was 0.18 eV (20% of the mean size) in rev-vdW-DF2, 0.33 (37%) in r²SCAN+rVV10, 0.18 (21%) in optB88-vdW and 0.27 (30%) in RPBE. These are too few for a pass.", "A lower arrangement may exist. A fragment that is no step's reactant has seldom had such a start.", "Of 161 random states and tops on covered faces, a search twice as long from another seed found one lower by over 0.1 eV for 29 (18%), by 1.12 eV at most, and only a higher one for 25. It found one for 1 of the 2 that had none.", "In 14 random cases with no spin in the narrower cells, VASP's r²SCAN+rVV10 gave the saddles' heights over their two ends within 0.008 eV of this program's on average (1.0% of their mean size), and 0.04 eV at worst."], "search": "The learned potential PET-MAD relaxed 66 starts, and then 32 changes to the lowest. Another learned potential relaxed the lowest again. DFT relaxed 4 of the proposed structures.", "reaction": "CH3OH(g) → CH3OH*", "its_energy_eV": {"covered": {"rev-vdW-DF2": -0.95, "r²SCAN+rVV10": -1.1, "optB88-vdW": -0.99, "RPBE": -0.3, "range": "0.80 eV, 96% of their mean size (0.15 eV without RPBE)", "signs": "agree"}, "clean": {"rev-vdW-DF2": -1.02, "r²SCAN+rVV10": -1.19, "optB88-vdW": -1.04, "RPBE": -0.41}}, "rise_from_the_clean_face_eV": {"rev-vdW-DF2": 0.07, "r²SCAN+rVV10": 0.09, "optB88-vdW": 0.05, "RPBE": 0.1, "range": "0.05 eV, of values near zero (0.04 eV without RPBE)", "signs": "agree"}, "in_rev-vdW-DF2": {"bonded": "O to 1 Ru", "bonded_on_the_clean_face": "O to 1 Ru", "bonds_to_the_slab_Å": {"O5–Ru(s)": [2.23]}, "own_bonds_Å": {"C1–H2": 1.1, "C1–H3": 1.1, "C1–H4": 1.1, "C1–O5": 1.45, "O5–H6": 1.0}, "bader_charge_e": -0.02, "bader_charges_e": {"C1": 0.43, "H2": 0.02, "H3": 0.03, "H4": 0.03, "O5": -1.07, "H6": 0.54}, "work_function_eV": {"the_layer_alone": 4.11, "with_it": 3.91}, "wavenumbers_cm-1": "46 73 117 161 163 266 603 953 1055 1125 1301 1404 1428 1438 2906 2984 3039 3201", "to_the_nearest_spectators_Å": ["H6–H(l) 2.70", "O5–H(l) 3.59"], "structure_Å": "C1 0.00 0.00 2.39; H2 -0.78 -0.10 3.16; H3 0.98 0.16 2.86; H4 0.02 -0.90 1.75; O5 -0.27 1.17 1.58; H6 -1.10 1.02 1.05; Ru(s) 1.03 1.67 -0.17; H(l) -3.54 1.28 2.19; H(l) -0.33 4.74 2.05"}, "notes": ["Some of the clean face's values are from a cell of another width."], "run_times": ["a search for a fragment's layers with the learned potential PET-MAD (180 atoms): 2,942 s on 16 vCPUs (AMD EPYC).", "anneals by molecular dynamics, and relaxations with a learned potential, and not DFT (132 atoms): 115 s on one shared H100.", "relaxations with a learned potential, and not DFT, 2 runs (132 to 138 atoms): 2 s each on one shared H100.", "rev-vdW-DF2 relaxation of a slab in our DFT code, 8 runs (132 to 138 atoms): 190 to 946 s each on 16 vCPUs (AMD EPYC, Intel Xeon).", "rev-vdW-DF2 single point on a slab in our DFT code, with a search for lower electronic states, 3 runs (132 to 138 atoms): 56 to 645 s each on 16 vCPUs (AMD EPYC).", "a search for a fragment's poses with the learned potential PET-MAD (106 atoms): 294 s on 16 vCPUs (Intel Xeon).", "a search for a fragment's poses among spectators with the learned potential PET-MAD (138 atoms): 381 s on 16 vCPUs (AMD EPYC).", "r²SCAN+rVV10 single point on a slab in our DFT code, with a search for lower electronic states, 2 runs (132 to 138 atoms): 345 to 427 s each on 16 vCPUs (AMD EPYC).", "optB88-vdW single point on a slab in our DFT code, with a search for lower electronic states, 2 runs (132 to 138 atoms): 97 to 224 s each on 16 vCPUs (AMD EPYC, Intel Xeon).", "RPBE single point on a slab in our DFT code, with a search for lower electronic states, 2 runs (132 to 138 atoms): 42 to 83 s each on 16 vCPUs (AMD EPYC, Intel Xeon).", "rev-vdW-DF2 force constants of an adsorbate by finite differences in our DFT code (138 atoms): 4,190 s on 16 vCPUs (Intel Xeon)."]}